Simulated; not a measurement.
{"formula": "Cu2CdSiSe4", "space_group": "I-42m", "property": "orbital make-up of the electronic states", "method": {"name": "r²SCAN, with Löwdin's projections of the states", "program": "our DFT code", "known_error": "In our tests on 61 crystals, our DFT code and VASP agreed within 0.05 eV on a centre and 1 point on a share nine times in ten, but another choice of orbitals often changes a share by 10 to 60% of itself, and typically moves a centre by 0.1 eV, or by 0.3 for an early metal's d and 0.7 for a metal's p."}, "notes": ["Our DFT code projects the states on free atoms' orbitals, made orthogonal by Löwdin's method, and our own script averages over energy, so counts and shares are approximate.", "A shell's centre is the mean energy of the middle 80% of its filled states, over all its element's atoms, and its marks are the means around their 10% and 90% points. Its count includes its share of the bonds, so a formally empty shell has one too.", "In our tests against measurement (in arXiv:1505.05245 and arXiv:2007.11150), r²SCAN put the d states of Zn and Cd 1.6 to 3.2 eV too high.", "Energies are from the valence-band top, and states are counted down to −12 eV, or −17 for Cd 4d, Si 3p and Se 4p. A shell may have gaps between its marks, so its centre is a mean and needn't be a level. Weight in a distant band can pull a mark far out, and the centre too.", "The shares of the highest filled and the lowest empty state are means over any states that are degenerate with them. Those within 0.3 eV can differ, since a flatter band nearby can outweigh that state.", "These states are calculated without spin–orbit coupling, which would split Se 4p.", "The remaining notes are on the crystal's structure and ground state.", "r²SCAN puts Cu's and Ag's filled d levels too high, so such a compound's gap is typically 0.6 to 1.1 eV too narrow, and can close."], "caution": "Some of these results are doubtful; see the notes after them.", "structure": {"cell": {"a": 5.733, "c": 10.897}, "sites": [["Cu", "4d", 0, 0.5, 0.25], ["Cd", "2a", 0, 0, 0], ["Si", "2b", 0, 0, 0.5], ["Se", "8i", 0.2229, 0.2229, 0.3687]], "relaxed_in": "r²SCAN", "starting_structure": "a calculated one from the Alexandria database"}, "values": {"filled_shells": {"Cu 3d": {"electrons_per_atom": 9.8, "centre_eV": -1.72, "lower_mark_eV": -3.5, "upper_mark_eV": -0.7}, "Cd 4d": {"electrons_per_atom": 10.0, "centre_eV": -9.01, "lower_mark_eV": -9.2, "upper_mark_eV": -8.7}, "Si 3p": {"electrons_per_atom": 2.3, "centre_eV": null, "lower_mark_eV": null, "upper_mark_eV": -2.4}, "Se 4p": {"electrons_per_atom": 4.8, "centre_eV": -3.72, "lower_mark_eV": -6.3, "upper_mark_eV": -0.9}}, "shares_within_0.3_eV_of_the_valence_band_top_percent": {"Cu 3d": 49, "Se 4p": 47, "Si 3p": 1, "the rest": 4}, "shares_within_0.3_eV_of_the_conduction_band_bottom_percent": {"Se 4p": 19, "Cu 3d": 4, "the rest": 77}, "shares_of_the_highest_filled_state_percent": {"Se 4p": 50, "Cu 3d": 47, "the rest": 2}, "shares_of_the_lowest_empty_state_percent": {"Se 4p": 12, "Cu 3d": 2, "the rest": 86}}, "ground_state": {"method": "r²SCAN", "program": "our DFT code", "energy_above_hull_meV_per_atom": 0, "magnetic_order": "none"}, "notes_on_the_results": {"notes": ["Part of Si 3p lies far down, among the s bands, which pull its lower mark down to −13.9 eV, and can pull its centre too, which comes out at −6.78 eV, so neither is given as a value.", "At the conduction-band bottom the band is so light that few k-points lie near it, so the shares within 0.3 eV of it may be off by 10 points.", "The rest of the states lies in shells that aren't named, such as most elements' outer s, or in no orbital, as between the atoms. At the conduction-band bottom it is so large that the named shells are a poor description. Most metals' empty p shells aren't projected on, so their neighbours' counts and shares take in part of that weight."]}, "run_times": {"this_property": ["Our DFT code, r²SCAN single point with density of states (8 atoms, 6×6×6 k-mesh, 11×11×11 k-mesh for the density of states): 32 s on 16 vCPUs (AMD EPYC)."]}}